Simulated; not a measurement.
{"conductor": "Cu (fcc)", "boundary": "Σ7 (321)[-111] symmetric tilt boundary", "disorientation_deg": 38.2, "guest": "F", "series": ["The resistance that guests add to the Σ7 (321)[-111] symmetric tilt boundary of Cu (fcc)", "The resistance that F adds to conductors' grain boundaries"], "method": "Landauer transmission at zero bias between two semi-infinite perfect crystals, from plane-wave PAW DFT in our DFT code, in r²SCAN, PBEsol and LAK (the meta-GGA of Lebeda, Aschebrock and Kümmel), all on one structure. The junction's potential comes from a slab of 99 atoms, with about 15 Å or more of each crystal, k-points that span 38 Å or more, a Gaussian smearing of 0.1 eV and no search for lower electronic states. Each crystal's potential comes from a bulk run of its own. The plane waves fade out smoothly around 570 eV in r²SCAN, 510 eV in PBEsol and 570 eV in LAK. The conductance per area, G, is averaged over the electrons' energies at 300 K, with the atoms at rest, and is summed over 581 inequivalent k-points in r²SCAN, which the program refined. With G₁ and G₂ the perfect crystals' ballistic conductances, the specific resistance is 1/G − (1/G₁ + 1/G₂)/2, a formula that takes the arriving electrons' directions to be randomised. 1 fΩ m² is 10⁻¹⁵ Ω m². Those sizes and methods are of the cell with 4.18 guests per nm². The clean boundary has the same cutoffs, in its own repeat.", "structure_found_by": "The clean boundary is flat, ordered and at 0 K. 1,609 trials on interatomic potentials, ranked by the learned potential PET-MAD, proposed its forms. r²SCAN relaxed the best in a periodic bicrystal, whose boundaries are about 12 Å apart, and this is the lowest that ended soundly, or the simplest that ties with it. It was then set between two perfect crystals at r²SCAN's lattice, which were held at the offset of that bicrystal's grains, and r²SCAN relaxed the 18 Å between them again, in a slab with about 7 Å or more of each. At 1.05 guests per nm², a learned potential proposed the guest's sites, r²SCAN relaxed 7 of them, and the lowest sound one was taken. Each denser cell starts from that site in a smaller repeat, with no new search, so it needn't be the lowest form at its coverage, and whether it would form wasn't calculated. Every cell was relaxed as a bicrystal with guests at one of its two boundaries, whose grains could part and slide, and then between perfect crystals as the clean one was. The guests are an ordered array, and not a random one. The dilute guest had no moment over 0.1 μB, so no cell has spin.", "tests": "On 15 ordered grain boundaries in 11 conductors, 25 Å of each crystal in the slab changed the resistance by at most 0.5%. Relaxing a region about 10 Å thicker around each of those boundaries changed its resistance by at most 2%. As a second code, SIESTA with TBtrans repeated 200 of our smaller ordered boundaries in PBEsol, on the same structures and by the same formula. Of those, 95 had a guest, and 183 were drawn at random. It gave no result on 2 more. Our DFT code's whole resistance differed from SIESTA's by a median 1.3%, and by at most 20%. In seven null tests, in which the guest was the host's own atom in a shaken supercell, the resistance came within 1.5% of the clean boundary's, and our margin for a real change is twice that. Without the refined run, what the guests add in the main method moved by a median 0.2% of the clean boundary's resistance, and by at most 3%, in 51 cells of 19 cases. A null test at copper's coherent twin was then 3.6% off, so without that run the margin is 7% at a boundary that reflects under a tenth.", "lab_check": "We found no usable measurement of what a known amount of an impurity adds to a boundary's resistance. On elemental metals' clean boundaries this method missed its lab check, as in earlier studies, since real polycrystals resisted up to several times as much.", "the_dilute_site": {"about": "In r²SCAN, PBEsol and RPBE, on r²SCAN's structures, scaled to each method's lattice, at a fixed length and at 0 K. A negative energy favours the boundary over the guest's lowest site in the bulk. In 20 tests, twice the area moved such an energy by about 0.04 eV on average (3 to 6% of the mean size), and by 0.2 eV at most. The lab check above isn't of these energies.", "sort": "in place of Cu", "distance_from_the_boundary's_plane_A": 0.36, "segregation_energy_eV": {"r²SCAN": -1.05, "PBEsol": -1.0, "RPBE": -0.88}}, "by_coverage": [{"guests_per_nm2": 1.05, "guests'_spacing_along_their_rows_and_between_those_A": [9.1, 10.4], "doubts": ["Some of these results are doubtful; see the notes after them."], "results": {"r²SCAN": {"specific_resistance_fOhm_m2": 0.243, "conductance_per_fOhm_m2": 0.8951, "perfect_crystal's_ballistic_conductance_per_fOhm_m2": 1.14, "percent_of_channels_reflected": 21.8, "program's_estimate_of_the_k_sum's_error_in_the_conductance_percent": 0.4}, "PBEsol": {"specific_resistance_fOhm_m2": 0.24, "conductance_per_fOhm_m2": 0.8984, "perfect_crystal's_ballistic_conductance_per_fOhm_m2": 1.15, "percent_of_channels_reflected": 21.6, "program's_estimate_of_the_k_sum's_error_in_the_conductance_percent": 0.4}, "LAK": {"specific_resistance_fOhm_m2": 0.249, "conductance_per_fOhm_m2": 0.8886, "perfect_crystal's_ballistic_conductance_per_fOhm_m2": 1.14, "percent_of_channels_reflected": 22.2, "program's_estimate_of_the_k_sum's_error_in_the_conductance_percent": 0.5}}, "clean_boundary's_specific_resistance_fOhm_m2": {"r²SCAN": 0.157, "PBEsol": 0.155, "LAK": 0.162}, "added_resistance_fOhm_m2": {"r²SCAN": 0.087, "PBEsol": 0.085, "LAK": 0.087}, "added_as_percent_of_the_clean": {"r²SCAN": 55, "PBEsol": 55, "LAK": 54}, "agreement": "All 3 methods with a value have it raise the resistance, by 54% to 55%.", "in_r²SCAN": {"guest's_neighbours_within_1.25_times_its_shortest_bonds_A": {"Cu": [2.11, 2.11, 2.12, 2.22, 2.52]}, "widening_over_the_clean_boundary_A": -0.02, "grains'_slide_from_the_start_A": 0.09, "largest_change_in_a_distance_under_3.5_A_from_the_start_A": 0.06, "guest's_Bader_charge_e": -0.77}, "notes_on_the_results": {"doubts": ["In r²SCAN and PBEsol and LAK this cell or the clean one lacks the second, refined self-consistent run, so their difference is less sure."]}}, {"guests_per_nm2": 4.18, "guests'_spacing_along_their_rows_and_between_those_A": [4.4, 5.5], "doubts": ["Some of these results are doubtful; see the notes after them."], "results": {"r²SCAN": {"specific_resistance_fOhm_m2": 0.618, "conductance_per_fOhm_m2": 0.6699, "perfect_crystal's_ballistic_conductance_per_fOhm_m2": 1.14, "percent_of_channels_reflected": 41.4, "program's_estimate_of_the_k_sum's_error_in_the_conductance_percent": 0.5}, "PBEsol": {"specific_resistance_fOhm_m2": 0.597, "conductance_per_fOhm_m2": 0.68, "perfect_crystal's_ballistic_conductance_per_fOhm_m2": 1.15, "percent_of_channels_reflected": 40.6, "program's_estimate_of_the_k_sum's_error_in_the_conductance_percent": 0.5}, "LAK": {"specific_resistance_fOhm_m2": 0.632, "conductance_per_fOhm_m2": 0.6628, "perfect_crystal's_ballistic_conductance_per_fOhm_m2": 1.14, "percent_of_channels_reflected": 41.9, "program's_estimate_of_the_k_sum's_error_in_the_conductance_percent": 0.5}}, "clean_boundary's_specific_resistance_fOhm_m2": {"r²SCAN": 0.157, "PBEsol": 0.155, "LAK": 0.162}, "added_resistance_fOhm_m2": {"r²SCAN": 0.461, "PBEsol": 0.442, "LAK": 0.47}, "added_as_percent_of_the_clean": {"r²SCAN": 295, "PBEsol": 285, "LAK": 290}, "agreement": "All 3 methods with a value have it raise the resistance, by 285% to 295%.", "in_r²SCAN": {"guest's_neighbours_within_1.25_times_its_shortest_bonds_A": {"Cu": [2.1, 2.17, 2.19, 2.22, 2.38, 2.6, 2.61]}, "widening_over_the_clean_boundary_A": -0.11, "grains'_slide_from_the_start_A": 0.28, "largest_change_in_a_distance_under_3.5_A_from_the_start_A": 0.22, "guest's_Bader_charge_e": -0.77}, "notes_on_the_results": {"doubts": ["In r²SCAN and PBEsol and LAK this cell or the clean one lacks the second, refined self-consistent run, so their difference is less sure."]}}], "the_boundary": {"about": "In r²SCAN, for the clean boundary in the periodic bicrystal. A bond joins atoms within 3.05 Å. An atom is disturbed if its neighbours lie, as a root mean square, over a tenth of the shortest bond from their places in either grain.", "lattice_constants_A": [3.576, 3.576, 3.576], "energy_J_m2": 0.951, "excess_volume_A3_per_A2": 0.25, "repeat's_area_A2": 23.9, "the_boundary's_plane_is": "no mirror or glide plane", "disturbed_atoms_per_nm2": 41.8, "net_bonds_missing_per_nm2": 16.7, "shortest_distances_A": {"bicrystal": {"Cu–Cu": 2.31}, "bulk": {"Cu–Cu": 2.53}}}, "structure_at_4.18_guests_per_nm2": {"guest's_place_among_the_atoms_between_counted_from_0": 18, "repeat_in_the_plane_A": [[4.1288, 3.8621, 0.0], [-2.0644, 3.8621, 0.0]], "lower_crystal": {"fills_the_heights_below_A": 3.216, "vectors_A": [[-2.0644, 3.8621, 0.0], [-4.1288, -3.8621, 0.0], [0.0, -2.4828, 0.4778]], "atoms_A": [["Cu", -0.785, 3.97, 6.322]]}, "atoms_between_A": [["Cu", 1.279, 3.419, 3.448], ["Cu", -0.788, 4.796, 3.936], ["Cu", -0.791, 2.314, 4.408], ["Cu", 3.339, 3.696, 4.893], ["Cu", 1.271, 5.074, 5.369], ["Cu", 1.269, 2.598, 5.834], ["Cu", -0.794, 3.967, 6.326], ["Cu", -0.799, 1.492, 6.804], ["Cu", 1.271, 6.734, 7.277], ["Cu", 1.259, 4.247, 7.771], ["Cu", 1.256, 1.766, 8.202], ["Cu", -0.802, 3.12, 8.745], ["Cu", 3.296, 4.53, 9.201], ["Cu", 1.233, 5.933, 9.628], ["Cu", 1.249, 3.414, 10.165], ["Cu", -0.859, 4.806, 10.504], ["Cu", -0.537, 2.481, 11.509], ["Cu", 3.313, 3.791, 11.64], ["F", 1.623, 5.465, 11.727], ["Cu", -0.99, 4.722, 12.846], ["Cu", 1.117, 3.331, 13.117], ["Cu", 1.085, 5.851, 13.717], ["Cu", 3.16, 4.43, 14.149], ["Cu", -0.939, 3.033, 14.596], ["Cu", 1.105, 1.685, 15.129], ["Cu", 1.111, 4.156, 15.55], ["Cu", 1.122, 6.637, 16.059], ["Cu", 3.177, 5.262, 16.533], ["Cu", -0.945, 3.877, 17.012], ["Cu", 1.116, 2.505, 17.495], ["Cu", 1.117, 4.979, 17.964], ["Cu", 3.182, 3.601, 18.443], ["Cu", -0.948, 2.221, 18.929], ["Cu", -0.945, 4.704, 19.402], ["Cu", 1.119, 3.324, 19.885], ["Cu", 1.118, 5.804, 20.356], ["Cu", 3.185, 4.423, 20.836]], "upper_crystal": {"fills_the_heights_above_A": 21.076, "vectors_A": [[2.0644, -3.8621, 0.0], [4.1288, 3.8621, 0.0], [0.0, 2.4828, 0.4778]], "atoms_A": [["Cu", 3.184, 3.595, 18.448]]}}, "run_times": ["r²SCAN relaxation between two leads, in our DFT code (67 atoms): 10 s on one H200.", "r²SCAN relaxation of a bicrystal and its third vector, in our DFT code, 2 runs (200 atoms): 222 to 286 s each on 32 vCPUs (AMD EPYC, Intel Xeon).", "r²SCAN relaxation between two leads, in our DFT code, 2 runs (67 to 268 atoms): 173 to 1,247 s each on 32 vCPUs (AMD EPYC 9755, Intel Xeon).", "r²SCAN transmission in our DFT code, 3 runs (99 to 396 atoms): 65 to 688 s each on one H100.", "PBEsol transmission in our DFT code, 3 runs (99 to 396 atoms): 59 to 586 s each on one H100.", "LAK transmission in our DFT code, 3 runs (99 to 396 atoms): 66 to 632 s each on one H100.", "r²SCAN relaxation of a bicrystal and its third vector, in our DFT code, 2 runs (50 atoms): 67 to 243 s each on 16 vCPUs (AMD EPYC, Intel Xeon)."]}